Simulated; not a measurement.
{"formula": "CsSnCl3", "space_group": "Pm-3m", "property": "Seebeck coefficient against doping and temperature", "of": {"carriers": "holes"}, "method": {"name": "Boltzmann equation at a constant relaxation time, on HSE06's bands with spin–orbit coupling, as our own script fitted them to its levels and r²SCAN's", "program": "The DFT code and BoltzTraP2 26.3.1", "known_error": "In our tests on 16 doped crystals with gaps under 1 eV in r²SCAN, it missed 66 measured coefficients by 20 μV/K in the median, and nine in ten by under 70."}, "notes": ["BoltzTraP2 interpolated the bands from 52 k-points that symmetry leaves distinct, and misses further points near the edges by about 1 meV.", "Each mass is that of one parabolic band with as many holes and the same conductivity or Seebeck coefficient.", "While one sign of carrier conducts, the coefficient depends on how the relaxation time changes with energy, and not on its length. The second set of values has scattering in proportion to the density of states, which in doped crystals missed measurements by more, nearly always falling short, and sometimes had the wrong sign.", "The highest power factor is sought among the dopings of 10¹⁷ to 10²¹ per cm³ that give the coefficient the carriers' own sign, and leave the Fermi level within 0.5 eV of the gap.", "Doping only moves the Fermi level in the static crystal's bands, which is crude at 10²¹ per cm³. Phonon drag and polarons are left out, and whether the crystal can be so doped or so heated isn't calculated.", "The remaining notes are on the crystal's structure and ground state.", "A real form can lie above another if it is made at high pressure or temperature. DFT can also misrank two forms, as r²SCAN puts rutile above anatase, and hcp Co above bcc.", "With spin–orbit coupling a gap in r²SCAN+rVV10 is usually too narrow, so it needn't be nearer the real one than the gap without."], "caution": "Some of these results are doubtful; see the notes after them.", "values": {"net_doping_per_cm3": [1e+18, 1e+19, 1e+20, 1e+21], "seebeck_coefficient_microvolt_per_K": {"300 K": [197, 65, null, null], "600 K": [288, 122, null, null], "900 K": [346, 169, null, null]}, "seebeck_coefficient_with_scattering_by_density_of_states_microvolt_per_K": {"300 K": [148, 31, null, null], "600 K": [228, 68, null, null], "900 K": [279, 104, null, null]}, "conductivity_over_relaxation_time_1e18_per_ohm_m_s": {"300 K": [0.27, 2.3, null, null], "600 K": [0.24, 2.2, null, null], "900 K": [0.22, 2.0, null, null]}, "undoped_seebeck_coefficient_microvolt_per_K": {"600 K": 297, "900 K": 222}, "undoped_seebeck_coefficient_with_scattering_by_density_of_states_microvolt_per_K": {"600 K": 562, "900 K": 416}, "undoped_conductivity_over_relaxation_time_1e18_per_ohm_m_s": {"600 K": 0.00062, "900 K": 0.016}, "undoped_carriers_of_each_sign_per_cm3": {"600 K": 1700000000000000.0, "900 K": 5e+16}, "fermi_level_below_the_valence_band_top_eV": {"300 K": [0.02, 0.15, null, null], "600 K": [-0.04, 0.13, null, null], "900 K": [-0.12, 0.1, null, null]}, "conductivity_mass_in_electron_masses": {"300 K": [0.1, 0.12, null, null], "600 K": [0.12, 0.13, null, null], "900 K": [0.13, 0.14, null, null]}, "seebeck_mass_in_electron_masses": {"300 K": [0.094, 0.1, null, null], "600 K": [0.1, 0.11, null, null], "900 K": [0.11, 0.11, null, null]}, "highest_power_factor_over_relaxation_time_1e10_W_per_m_K2_s": {"300 K": 1.2, "600 K": 3.2, "900 K": 6.0}, "doping_at_that_power_factor_per_cm3": {"300 K": 3e+18, "600 K": 8e+18, "900 K": 2e+19}, "seebeck_coefficient_at_that_power_factor_microvolt_per_K": {"300 K": 133, "600 K": 134, "900 K": 129}, "gap_of_these_bands_eV": 0.81}, "structure": {"cell": {"a": 5.521}, "sites": [["Cs", "1a", 0, 0, 0], ["Sn", "1b", 0.5, 0.5, 0.5], ["Cl", "3c", 0, 0.5, 0.5]], "relaxed_in": "r²SCAN+rVV10", "starting_structure": "a calculated one from the Materials Project"}, "ground_state": {"method": "r²SCAN+rVV10", "program": "dft", "energy_above_hull_meV_per_atom": 27, "magnetic_order": "none"}, "notes_on_the_results": {"notes": ["The bands are r²SCAN's, corrected by a fit to HSE06's own levels at 44 k-points. Near the edges the fit misses a point that is left out of it by about 1 meV, on average.", "The bands have a gap of 0.81 eV, against a gap of 0.49 eV in r²SCAN with spin–orbit coupling.", "Within 0.3 eV of their top, the valence bands have maxima at R (one valley). Valleys with a barrier of under 15 meV between them count as one.", "The undoped values hang on the gap, and the coefficient above all on the assumption that electrons and holes have the same relaxation time. At 600 and 900 K they hold only for a perfect crystal, since a real one's defects can outnumber so few carriers. At 300 K the gap is too wide for the sums to give them.", "A null Seebeck coefficient at one doping is where the Fermi level would lie over 0.5 eV beyond the gap, which wasn't calculated.", "The remaining notes are on the crystal's structure and ground state.", "The crystal lies 27 meV per atom above another structure of this formula, a measured one (COD 1527954) in space group P2_1/c.", "At its size, the gap in r²SCAN+rVV10 is typically 20 to 40% too narrow, by our tests, and can be under half the real one."]}, "run_times": {"this_property": ["r²SCAN single point, 2 runs (5 atoms): 5 s (256 k-points) and 6 s (54 k-points) on 4 vCPUs (AMD EPYC).", "r²SCAN single point with band energies, 2 runs (5 atoms, 128 k-points): 6 s (bands at 48 k-points) and 6 s (bands at 2 k-points) on 4 vCPUs (AMD EPYC).", "r²SCAN+SOC single point with band energies, 5 runs (5 atoms, 108 k-points): from 15 s (bands at 8 k-points) to 27 s (bands at 34 k-points) on 4 vCPUs (Intel Xeon), summing to 93 s.", "Gaussian-process model of a hybrid's correction to the bands, 3 runs: 2 s each on 4 vCPUs (AMD EPYC), summing to 6 s.", "HSE06+SOC single point with band energies, 2 runs (5 atoms, 54 k-points, light settings): 66 s (bands at 10 k-points) and 77 s (bands at 26 k-points) on 16 vCPUs (Intel Xeon).", "BoltzTraP2, band interpolation and Boltzmann transport (5 atoms, 4 bands, 52 irreducible k-points): 7 s on 4 vCPUs (AMD EPYC).", "BoltzTraP2, band interpolation and search for valleys (5 atoms, 4 bands, 52 irreducible k-points): 8 s on 4 vCPUs (AMD EPYC).", "Together these used 47 vCPU-minutes."]}}